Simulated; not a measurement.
{"formula": "NaTbIn2Cl6", "space_group": "P2_1/c", "property": "orbital make-up of the electronic states", "method": {"name": "r²SCAN+rVV10, with Löwdin's projections of the states", "program": "our DFT code", "known_error": "In our tests on 61 crystals, our DFT code and VASP agreed within 0.05 eV on a centre and 1 point on a share nine times in ten, but another choice of orbitals often changes a share by 10 to 60% of itself, and typically moves a centre by 0.1 eV, or by 0.3 for an early metal's d and 0.7 for a metal's p."}, "notes": ["Our DFT code projects the states on free atoms' orbitals, made orthogonal by Löwdin's method, and our own script averages over energy, so counts and shares are approximate.", "A shell's centre is the mean energy of the middle 80% of its filled states, over all its element's atoms, and its marks are the means around their 10% and 90% points. Its count includes its share of the bonds, so a formally empty shell has one too.", "Energies are from the valence-band top, and states are counted down to −17 eV. A shell may have gaps between its marks, so its centre is a mean and needn't be a level. Weight in a distant band can pull a mark far out, and the centre too.", "The shares of the highest filled and the lowest empty state are means over any states that are degenerate with them. Those within 0.3 eV can differ, since a flatter band nearby can outweigh that state.", "The rest of the states lies in shells that aren't named, such as most elements' outer s, or in no orbital, as between the atoms. Most metals' empty p shells aren't projected on, so their neighbours' counts and shares take in part of that weight.", "The d shell of Tb is wide enough to take in part of the neighbours' states, so its weight in the filled states can be too high.", "These states are calculated without spin–orbit coupling, which would split In 5p.", "The remaining notes are on the crystal's structure and ground state.", "Tb is calculated as trivalent, with its 4f electrons held in the core, so their moment and levels are left out. Its PAW file is pslibrary's, regenerated with an added f projector that was set by agreement with VASP.", "The gap in r²SCAN+rVV10 is usually too narrow, but the 4f levels that are left out, above all Pr's and Tb's, can really lie inside a wide gap, and make the real one narrower still."], "values": {"filled_shells": {"Tb 5d": {"electrons_per_atom": 1.7, "centre_eV": null, "lower_mark_eV": null, "upper_mark_eV": -2.2}, "In 5s": {"electrons_per_atom": 2.0, "centre_eV": -1.73, "lower_mark_eV": -4.2, "upper_mark_eV": -0.1}, "In 5p": {"electrons_per_atom": 0.7, "centre_eV": null, "lower_mark_eV": null, "upper_mark_eV": -2.0}, "Cl 3p": {"electrons_per_atom": 5.5, "centre_eV": -2.52, "lower_mark_eV": -3.7, "upper_mark_eV": -1.5}}, "shares_within_0.3_eV_of_the_valence_band_top_percent": {"In 5s": 56, "Cl 3p": 41, "Tb 5d": 1, "In 5p": 1, "the rest": 1}, "shares_within_0.3_eV_of_the_conduction_band_bottom_percent": {"In 5p": 58, "Tb 5d": 27, "Cl 3p": 6, "the rest": 9}, "shares_of_the_highest_filled_state_percent": {"In 5s": 53, "Cl 3p": 46, "the rest": 1}, "shares_of_the_lowest_empty_state_percent": {"In 5p": 58, "Tb 5d": 32, "Cl 3p": 2, "In 5s": 1, "the rest": 8}}, "structure": {"cell": {"a": 7.116, "b": 7.542, "c": 12.509, "beta": 123.69}, "sites": [["Na", "2a", 0, 0, 0], ["Tb", "2d", 0.5, 0, 0.5], ["In", "4e", 0.2281, 0.0697, 0.7462], ["Cl", "4e", 0.1515, 0.1856, 0.4605], ["Cl", "4e", 0.2738, 0.7022, 0.4572], ["Cl", "4e", 0.3463, 0.0182, 0.2534]], "relaxed_in": "r²SCAN+rVV10", "starting_structure": "a calculated one from the Alexandria database"}, "ground_state": {"method": "r²SCAN+rVV10", "program": "our DFT code", "energy_above_hull_meV_per_atom": 21, "magnetic_order_without_4f_moments": "none"}, "notes_on_the_results": {"notes": ["Part of Tb 5d lies far down, among the s bands, which pull its lower mark down to −14.7 eV, and can pull its centre too, which comes out at −4.71 eV, so neither is given as a value.", "Part of In 5p lies far down, among the s bands, which pull its lower mark down to −14.7 eV, and can pull its centre too, which comes out at −4.80 eV, so neither is given as a value."]}, "run_times": {"this_property": ["Our DFT code, r²SCAN+rVV10 single point with density of states (20 atoms, 48 k-points, 384-point k-mesh for the density of states): 93 s on 16 vCPUs (Intel Xeon)."]}}